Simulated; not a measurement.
{"formula": "TiMoAuAl", "space_group": "Pmmm", "property": "electric field gradients and quadrupole couplings", "method": {"name": "r²SCAN", "program": "dft", "known_error": "These runs use's own PAW data, which differ from the ground state's."}, "notes": ["The gradients are for atoms at rest. Vzz is the tensor's principal value of largest size. A coupling is the size of eQVzz/h, for the isotope's tabulated quadrupole moment Q (Stone, IAEA, INDC(NDS)-0833, 2021).", "Spin–orbit coupling is left out, which can move the gradients at and beside Au. In our tests it moved some heavy elements' by next to nothing, and Bi's in Bi₂Se₃ by over half."], "caution": "Some of these results are doubtful; see the notes after them.", "values": {"sites": {"Ti": {"Vzz_1e21_V_per_m2": 3.52, "asymmetry": 0.49, "isotope": "49Ti", "quadrupole_coupling_size_MHz": 21.0, "highest_NQR_line_MHz": 4.4}, "Mo": {"Vzz_1e21_V_per_m2": 6.49, "asymmetry": 0.86, "isotope": "95Mo", "quadrupole_coupling_size_MHz": 3.45, "highest_NQR_line_MHz": 0.934}, "Au": {"Vzz_1e21_V_per_m2": 27.9, "asymmetry": 0.85, "Vzz_axis": "along a", "isotope": "197Au", "quadrupole_coupling_size_MHz": 369, "highest_NQR_line_MHz": 205}, "Al": {"Vzz_1e21_V_per_m2": -2.57, "asymmetry": 0.08, "isotope": "27Al", "quadrupole_coupling_size_MHz": 9.1, "highest_NQR_line_MHz": 2.73}}}, "structure": {"cell": {"a": 3.423, "b": 4.107, "c": 4.429}, "sites": [["Ti", "1a", 0, 0, 0], ["Mo", "1f", 0.5, 0.5, 0], ["Au", "1d", 0.5, 0, 0.5], ["Al", "1g", 0, 0.5, 0.5]], "relaxed_in": "r²SCAN", "starting_structure": "a calculated one from the Alexandria database"}, "ground_state": {"method": "r²SCAN", "program": "dft", "energy_above_hull_meV_per_atom": 37, "magnetic_order": "none"}, "notes_on_the_results": {"notes": ["By Löwdin's projections in the DFT code, Au's d orbitals hold 9.50 electrons, and dxy + dx²−y² − (dxz + dyz)/2 − dz² is −0.03, with z along the axis of Vzz. These counts move charge from anions to cations, so they compare only between sites with like neighbours, and to about 0.03 electron. A positive imbalance makes Vzz more positive, but uneven p orbitals, which aren't counted, often outweigh it.", "The gradient at Au is less sure than the known error says. Those of linear gold(I) were 11 to 38% too small, and those of square-planar gold(III) up to 1.9 mm/s off, most of all where the measured one is near zero.", "At Ti, Mo and Al, a coarser mesh of k-points may change the gradient by up to a quarter, or by 0.04 × 10²¹ V/m² where it is small.", "Where the asymmetry is near 1, Vzz's sign and axis say little."]}, "run_times": {"this_property": ["r²SCAN single point with electric field gradients (4 atoms, 15,732 k-points): 94 s on 4 vCPUs (Intel Xeon).", "r²SCAN single point with electric field gradients on a coarser k-mesh as a check (4 atoms, 6,188 k-points): 61 s on 4 vCPUs (Intel Xeon).", "r²SCAN single point (4 atoms, 3,388 k-points): 34 s on 4 vCPUs (AMD EPYC).", "Together these used 13 vCPU-minutes."]}}